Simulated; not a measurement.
{"formula": "Ba2PdCuSn4", "space_group": "Amm2", "property": "Mössbauer parameters", "of": {"nucleus": "119Sn"}, "method": {"name": "r²SCAN", "program": "dft", "known_error": "In our tests its isomer shifts missed 27 measured ones by 0.12 mm/s on average, and its splittings were typically a quarter off, and too large for tin(II)."}, "notes": ["The parameters are for atoms at rest. Velocities are for the γ ray of 23.87 keV. The splitting has the sign of eQVzz, for the excited level's tabulated quadrupole moment Q of −132 mb (Stone, IAEA, INDC(NDS)-0833, 2021). A site's number counts its element's sites in the structure's order.", "The isomer shift is against CaSnO₃ or SnO₂, from the density at the nucleus by a straight line that is fitted to the measured shifts of 27 sites. How well it ranks similar crystals hasn't been tested.", "Spin–orbit coupling is left out, which can move the gradients at and beside Sn. In our tests it moved some heavy elements' by next to nothing, and Bi's in Bi₂Se₃ by over half."], "structure": {"cell": {"a": 4.675, "b": 4.843, "c": 19.598}, "sites": [["Ba", "2a", 0, 0, 0], ["Ba", "2b", 0.5, 0, 0.2191], ["Pd", "2a", 0, 0, 0.7916], ["Cu", "2b", 0.5, 0, 0.4319], ["Sn", "2a", 0, 0, 0.3623], ["Sn", "2a", 0, 0, 0.653], ["Sn", "2b", 0.5, 0, 0.567], ["Sn", "2b", 0.5, 0, 0.8618]], "relaxed_in": "r²SCAN", "starting_structure": "a calculated one from the Open Quantum Materials Database"}, "values": {"sites": {"Sn1": {"isomer_shift_mm_per_s": 2.03, "quadrupole_splitting_mm_per_s": 1.37, "Vzz_1e21_V_per_m2": -16.5, "asymmetry": 0.11, "Vzz_axis": "along c"}, "Sn2": {"isomer_shift_mm_per_s": 2.07, "quadrupole_splitting_mm_per_s": -0.59, "Vzz_1e21_V_per_m2": 7.08, "asymmetry": 0.16, "Vzz_axis": "along a"}, "Sn3": {"isomer_shift_mm_per_s": 2.04, "quadrupole_splitting_mm_per_s": -0.68, "Vzz_1e21_V_per_m2": 8.04, "asymmetry": 0.4, "Vzz_axis": "along a"}, "Sn4": {"isomer_shift_mm_per_s": 2.08, "quadrupole_splitting_mm_per_s": 1.52, "Vzz_1e21_V_per_m2": -17.2, "asymmetry": 0.64, "Vzz_axis": "along c"}}, "mean_isomer_shift_mm_per_s": 2.06}, "ground_state": {"method": "r²SCAN", "program": "dft", "energy_above_hull_meV_per_atom": 10, "magnetic_order": "none"}, "notes_on_the_results": {"notes": ["By Löwdin's projections, Sn1's valence shell holds 1.46 s and 2.79 p electrons, of which the p orbital along the axis of Vzz holds 1.08 electrons, and the two across it 0.85 each on average; Sn3's valence shell holds 1.39 s and 2.86 p electrons, of which the p orbital along the axis of Vzz holds 0.84 electrons, and the two across it 1.01 each on average; Sn4's valence shell holds 1.46 s and 2.73 p electrons, of which the p orbital along the axis of Vzz holds 1.07 electrons, and the two across it 0.83 each on average. These counts move charge from anions to cations, so they compare only between sites with like neighbours, and to about 0.03 electron. In our tests such counts followed large changes of a gradient, but not always those of about 10%. In a few test crystals an s electron was worth about +3.6 mm/s of shift, and a p electron −0.4."]}, "run_times": {"this_property": ["r²SCAN single point with electric field gradients, 2 runs (8 atoms): 21 s (880 k-points) and 41 s (1,728 k-points) on 16 vCPUs (AMD EPYC).", "r²SCAN single point (8 atoms, 432 k-points): 59 s on 4 vCPUs (AMD EPYC).", "Together these used 20 vCPU-minutes."]}}